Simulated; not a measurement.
{"formula": "Nb4GeC2", "space_group": "Cmcm", "property": "relaxed structure and formation energy", "method": {"name": "r²SCAN", "program": "dft", "known_error": "On alloys and other crystals with few anions or none in our tests, it missed measured formation enthalpies by 0.05 eV per atom and volumes by 1.5% on average. Its competing phases and elements may have used any of our builds. Put on one zero, their energies agreed within 0.13 meV per atom in nine of ten, but about one magnetic run in fifty ended in another state."}, "notes": ["A learned potential took the relaxation's first steps, and DFT finished it. No distortion of lower symmetry was looked for, except any that an order of spins or orbitals brings, so the crystal may be unstable against one.", "The hull is built from a list of measured and predicted phases of these elements, in the same method. Most of those were relaxed by a learned potential and then loosely by DFT, which in a few left the potential's cell as it was.", "In our tests the cohesive energies of 22 transition metals missed by 0.4 eV per atom on average, and a compound carries its elements' errors in proportion.", "The states at the Fermi level are averaged over about 0.1 eV.", "A label such as Nb1 counts that element's sites, in the structure's order.", "The formation energy is relative to bcc Nb, diamond Ge and graphite.", "Our list of phases has no other structure of this formula, so none was compared."], "values": {"formation_energy_eV_per_atom": -0.608, "energy_above_hull_meV_per_atom": 52, "cohesive_energy_eV_per_atom": 7.01, "band_gap_eV": 0.0, "states_at_fermi_level_per_eV_per_atom": 0.37, "unenhanced_sommerfeld_coefficient_mJ_per_K2_per_mol_of_atoms": 0.88, "density_g_per_cm3": 7.98, "volume_Å3_per_atom": 13.92, "magnetic_order": "none", "dimensions_of_bonding": 3, "is_polar": false, "nearest_neighbours_Å": {"Nb–C": 2.16, "Nb–Ge": 2.57}, "neighbours": {"Nb1": "4 C at 2.31 Å, 2 Ge at 3.00 Å and 12 Nb at 3.03 to 3.34 Å", "Nb2": "2 C at 2.18 Å (147° apart), 2 Ge at 2.57 Å and 10 Nb (4 at 3.02, 2 at 3.33 and 4 at 3.34 Å) [1 more Ge at 3.31 Å]", "Nb3": "3 C (1 at 2.16 and 2 at 2.20 Å), 2 Ge at 2.66 Å and 10 Nb at 2.94 to 3.33 Å", "Ge": "8 Nb (2 at 2.57, 4 at 2.66 and 2 at 3.00 Å)", "C": "6 Nb at 2.16 to 2.31 Å [CNb₆ octahedron, angles 85 to 98°]"}, "shortest_distances_of_other_pairs_Å": {"Ge–Ge": 3.33}, "lowest_mixture_of_other_formulas": [{"formula": "Nb6C5", "space_group": "P3_112", "share_of_atoms": 0.471, "formation_energy_eV_per_atom": -0.702, "structure_is_by_analogy": true}, {"formula": "Nb3GeC", "space_group": "Cmcm", "share_of_atoms": 0.286, "formation_energy_eV_per_atom": -0.636, "structure_is_by_analogy": true}, {"formula": "Nb10Ge6C", "space_group": "P-31m", "share_of_atoms": 0.243, "formation_energy_eV_per_atom": -0.607, "structure_is_from": "the Materials Project"}], "energy_above_that_mixture_meV_per_atom": 52}, "structure": {"cell": {"a": 3.328, "b": 10.535, "c": 11.118}, "sites": [["Nb", "4a", 0, 0, 0], ["Nb", "4c", 0, 0.4214, 0.25], ["Nb", "8f", 0, 0.2645, 0.6081], ["Ge", "4c", 0, 0.107, 0.25], ["C", "8f", 0, 0.3633, 0.0621]], "relaxed_in": "r²SCAN", "before_relaxation": {"source": "a calculated one from the Alexandria database", "space_group": "Cmcm", "cell": {"a": 3.341, "b": 10.579, "c": 11.21}, "sites": [["Nb", "4a", 0, 0, 0], ["Nb", "4c", 0, 0.4217, 0.25], ["Nb", "8f", 0, 0.2641, 0.6078], ["Ge", "4c", 0, 0.1077, 0.25], ["C", "8f", 0, 0.3638, 0.0619]]}}, "notes_on_the_results": {"notes": ["Through its 4 C, Nb1 shares edges with 4 Nb, and corners with 12 Nb (Nb–C–Nb 92 to 176°). Through its 2 C, Nb2 shares corners with 10 Nb (Nb–C–Nb 87 to 167°). Through its 3 C, Nb3 shares edges with 3 Nb, and corners with 9 Nb (Nb–C–Nb 87 to 176°). That count leaves out Ge.", "No lower state came from starting with parallel spins."]}, "run_times": {"relaxation_and_ground_state": ["The learned potential PET-MAD, first guess at the structure, which DFT may not use (14 atoms): 14 s on 4 vCPUs (Intel Xeon).", "r²SCAN single point, 2 runs (14 atoms): 14 s (192 k-points, light settings) and 20 s (80 k-points, spin-polarised) on 4 vCPUs (AMD EPYC).", "r²SCAN single point, 3 runs (14 atoms): from 8 s (192 k-points, spin-polarised, light settings) to 10 s (450 k-points) on 16 vCPUs (AMD EPYC), summing to 27 s.", "r²SCAN relaxation (14 atoms, 192 k-points, 5 steps): 14 s on 16 vCPUs (Intel Xeon).", "r²SCAN single point with band energies (14 atoms, 240 k-points, bands at 223 k-points): 18 s on 16 vCPUs (Intel Xeon).", "Together these used 19 vCPU-minutes."]}}